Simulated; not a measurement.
{"formula": "MgAu5Zn6", "space_group": "Immm", "property": "plasma frequency and Fermi velocity", "method": {"name": "r²SCAN", "program": "The DFT code and BoltzTraP2 26.3.1", "known_error": "In our tests on 28 metals, its plasma frequencies missed the measured ones by 13% in the median and were mostly too high, most of all in the magnets Fe and FeSn, at 1.7 and 2.6 times the measured."}, "notes": ["BoltzTraP2 interpolated the bands from 3449 irreducible k-points. The sums over the Fermi surface are at 300 K, without spin–orbit coupling. The plasma frequency is Drude's, unscreened. All electrons are taken to have one mean free path λ, which isn't calculated. Correlations that make electrons heavier are left out."], "structure": {"cell": {"a": 4.269, "b": 6.978, "c": 12.716}, "sites": [["Mg", "2a", 0, 0, 0], ["Au", "2d", 0.5, 0, 0.5], ["Au", "4i", 0, 0, 0.3207], ["Au", "4j", 0.5, 0, 0.1487], ["Zn", "4h", 0, 0.2264, 0.5], ["Zn", "8l", 0, 0.265, 0.1708]], "relaxed_in": "r²SCAN", "starting_structure": "a calculated one from the Alexandria database"}, "values": {"plasma_frequency_eV": 6.97, "rms_fermi_velocity_1e5_m_per_s": 11.4, "resistivity_times_mean_free_path_1e-16_ohm_m2": 12.2, "lowest_plasma_frequency_eV": 6.86, "highest_plasma_frequency_eV": 7.11, "resistivity_times_mean_free_path_along_best_axis_1e-16_ohm_m2": 11.8, "resistivity_times_mean_free_path_along_worst_axis_1e-16_ohm_m2": 12.5}, "ground_state": {"method": "r²SCAN", "program": "dft", "energy_above_hull_meV_per_atom": 44, "magnetic_order": "none"}, "notes_on_the_results": {"notes": ["The plasma frequency is 7.11 eV along a, 6.95 along b and 6.86 along c, with a root mean square of 6.97. On their own k-mesh, these sums have 0.23 states per eV and atom at the Fermi level.", "The resistivity times λ is 11.8 × 10⁻¹⁶ Ω m² along a, 12.3 along c and 12.5 along b, with a harmonic mean of 12.2."]}, "run_times": {"this_property": ["r²SCAN single point with band energies, 13 runs (12 atoms, 243 k-points): from 9 s (bands at 77 k-points) to 33 s (bands at 863 k-points) on 16 vCPUs (AMD EPYC), summing to 5.1 min.", "BoltzTraP2, band interpolation and Boltzmann transport, 4 runs (12 atoms): from 10 s (7 bands, 454 irreducible k-points) to 16 s (7 bands, 1,272 irreducible k-points) on 4 vCPUs (AMD EPYC), summing to 51 s.", "BoltzTraP2, band interpolation and Boltzmann transport (12 atoms, 7 bands, 3,449 irreducible k-points): 40 s on 32 vCPUs (AMD EPYC).", "Together these used 1.8 vCPU-hours."]}}